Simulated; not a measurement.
{"formula": "Cu2ScInO4", "space_group": "P-3m1", "property": "point defect", "of": {"defect": "Cu on Sc's site"}, "method": {"name": "r²SCAN supercell at one k-point, searched from several starting structures in PBEsol, corrected for its size, and set against HSE06's band edges", "program": "VASP 6.6.1, with our DFT code for the band edges and the permittivity, and pydefect 0.10.1 for the correction"}, "notes": ["Charges from 0 to −4 were calculated, in a supercell of 72 atoms whose images lie 9.8 Å apart. There, at one mean-value k-point, away from Γ, VASP relaxed 20 defect structures with PBEsol, and then, with r²SCAN, the best at each charge that the defect held. A relaxation stops, often at its first step in the second functional, once it is predicted to gain under 4 meV more in the first or 8 meV in the second, and that gain is counted. One that runs out of steps may have up to 50 meV left. The size correction (after Kumagai and Oba) uses a static permittivity of 7.3 to 12.2 by axis.", "Each charge's spin was chosen at a k-point that splits degenerate levels, and in PBEsol unless another came close there, so a higher one may be the true one. Only the nearest neighbours are listed, so longer bonds may be left out.", "The remaining notes are on the crystal's structure and ground state.", "r²SCAN binds monovalent Cu in oxides too weakly against divalent Cu and the metal, by about 0.1 eV for each Cu atom in our test against measurement. So it makes Cu₂O unstable against CuO and Cu, though the real one is stable.", "r²SCAN puts Cu's and Ag's filled d levels too high, so such a compound's gap is typically 0.8 to 1.5 eV too narrow, and can close."], "caution": "Some of these results are doubtful; see the notes after them.", "values": {"host_band_gap_eV": 2.11, "stable_charges": null, "transition_levels": [{"charges": "0/-1", "above_valence_band_eV": null, "below_conduction_band_eV": null}], "formation_energy_with_fermi_level_at_valence_band_top_eV": {"0": null, "-1": 2.07, "-2": 4.41}, "formation_energy_with_fermi_level_in_mid_gap_eV": null, "growth_for_these_energies": {"favours_the_defect": "most", "chemical_potentials_from_elements_at_0_K_eV": {"Cu": 0.0, "Sc": -7.33}, "in_equilibrium_with": ["the phases into which the crystal would decompose, in its place", "elemental Cu", "solid CuO from the Materials Project", "solid Sc₂O₃ from the Materials Project"]}, "unpaired_electrons": {"0": 2, "-1": 1}}, "structure": {"cell": {"a": 3.26, "c": 11.46}, "sites": [["Cu", "2d", "1/3", "2/3", 0.2455], ["Sc", "1a", 0, 0, 0], ["In", "1b", 0, 0, 0.5], ["O", "2d", "1/3", "2/3", 0.0871], ["O", "2d", "1/3", "2/3", 0.4056]], "relaxed_in": "r²SCAN", "starting_structure": "a calculated one from the Open Quantum Materials Database"}, "ground_state": {"method": "r²SCAN", "program": "our DFT code", "energy_above_hull_meV_per_atom": 19, "magnetic_order": "none"}, "notes_on_the_results": {"notes": ["Aligned by the mean electrostatic potential, HSE06's valence-band top lies 0.74 eV below r²SCAN's, and its conduction-band bottom 0.28 eV above r²SCAN's, whose gap is 1.09 eV with the supercell's settings. Unless it is said below, a deep level stays put while those edges move, so its depth changes by that edge's shift.", "At a charge of −1, with one unpaired electron and 62% of the atoms' spin on one Cu, it has 6 O at 2.06 to 2.38 Å, where Sc had 6 O at 2.13 Å. At a charge of 0, with two unpaired electrons and 39% of the atoms' spin on one Cu, it has 6 O at 2.11 Å, where Sc had 6 O at 2.13 Å.", "At a charge of −2 it or the atoms near it can rearrange, but the best such structure that was found seems to miss being stable by 0.22 eV (which isn't settled) where it comes nearest: it has 3 O at 2.02 Å, where Sc had 6 O at 2.13 Å (of which 3 O are now 3.08 Å away), and lies 1.1 Å off the site.", "These energies put the crystal 19 meV per atom above its competing phases of other formulas, which is within the functional's error, so it is taken as level with them, which narrows the chemical potentials' range or fixes them.", "The following capture's numbers are only for information, and aren't settled, since the energy of one of its two charges isn't. At a charge of −1 the defect can capture a hole from the valence-band top, which frees 1.11 eV. The energy that the atoms then give to phonons is uncertain, since before they move the captured carrier may lie partly in a band, so it isn't given, and nor is what follows from it. Any error in HSE06's gap passes into these energies. Transitions within Cu's own d or f shells weren't calculated.", "Where Cu has a partly filled d or f shell, its levels are less sure, since r²SCAN misplaces such a shell. No run was made at a positive charge, since the search stops where PBEsol shows no level of the defect's own for more holes, so such a state isn't ruled out.", "This method gives each carrier all of its band edge's move from r²SCAN to HSE06, or none of it, though a carrier may really take a part. Carriers that several atoms near the defect share are given none, which may leave the calculated state too low at a charge of 0. So the energy at a charge of 0 turns on that, and isn't settled. That leaves the list of stable charges and the level (0/−1) unsettled.", "These numbers aren't settled, and are only for information. The charges that came out stable are 0 and −1. With the Fermi level at the valence-band top, the formation energy came out at 0.96 eV at a charge of 0. Counted from the valence-band top, the runs put the level (0/−1) at 1.11 eV. In mid-gap the formation energy came out at 0.96 eV.", "O₂ is taken as no richer than at 1000 K and 1 bar, and all else is at 0 K. With the Fermi level less than 0.04 eV below the conduction-band bottom its energy is below zero, so it would form until it had pushed the Fermi level back."], "on_the_method": {"known_error": "This sort of defect wasn't checked systematically, but donors' levels deeper than 0.1 eV were 0.4 eV from measured ones on average, and anion vacancies' 0.6 eV; formation energies were 0.5 eV off for Schottky and Frenkel pairs, nearly all in halides, and a like calculation of neutral oxygen vacancies was 0.8 eV off."}}, "run_times": {"this_property": ["Our DFT code, r²SCAN single point (8 atoms, 98 k-points): 5 s on 4 vCPUs (Intel Xeon).", "Our DFT code, HSE06 single point with band energies (8 atoms, 192 k-points, bands at 4 k-points): 53 s on 16 vCPUs (Intel Xeon).", "Our DFT code, r²SCAN single point with band energies (8 atoms, 225 k-points, bands at 4 k-points): 4 s on 4 vCPUs (Intel Xeon).", "Our DFT code, r²SCAN DFPT Γ-point phonons, permittivity and Born charges with their ground state (8 atoms, 192 k-points, further k-points of its own for the field's response): 23 s on 16 vCPUs (AMD EPYC).", "pydefect, finite-size charge corrections, 17 runs: 2 to 3 s each on 4 vCPUs, summing to 40 s.", "Its runs, timed or not, include those on the perfect crystal, and any on an element, but not those behind its hull of competing phases."]}}